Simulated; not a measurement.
{"title": "I• breaking the Si–Si chain bond of (*Si)(*SiH)SiI₂, on Si(110), with one H on each top Si atom (after 1 HI)", "sort": "a radical's attack on a chain bond", "process": "chemical etching, by neutral molecules or atoms in a vacuum, with no ions, light or solvent", "equation": "(*Si)(*SiH)SiI₂ + I(g) → (*Si)SiI₃ + *SiH•", "notation": "A star marks an atom that is bound to the rest of the solid, a dot a dangling bond, and (g) one molecule or atom in the gas.", "surface": "Si(110), with one H on each top Si atom. On the reacting Si atom, I took the place of H. The surface had already been through (*Si)(*SiH)₂SiI + HI(g) → (*Si)(*SiH)SiI₂ + *SiH₂. Each earlier step gave the lowest such product that a search found, whatever its barrier.", "molecules": ["I, iodine atom"], "series": [{"series": "A radical breaks one of a surface atom's bonds (the etchant: I; the surface: Si(110), with one H on each top Si atom; the site: 1; the atom's end groups: I₂; the atom's bonds to the solid: 2; the atom that the radical attacks: the reacting one; the earlier steps: 1 × HI; the kind of bond: one to the solid)", "what_changes": "the bond", "here": "to *SiH (a chain bond)"}, {"series": "A radical breaks one of a surface atom's bonds (the etchant: I; the atom's end groups: I₂; the atom's bonds to the solid: 2; the atom that the radical attacks: the reacting one; the earlier steps: 1 × HI; the kind of bond: one to the solid)", "what_changes": "the surface and its site, and where an atom has unlike bonds the one that breaks", "here": "Si(110), with one H on each top Si atom; site 1; (*Si)(*SiH)SiI₂; bond to *SiH (a chain bond)"}, {"series": "A radical breaks one of a surface atom's bonds (the etchant: I; the surface: Si(110), with one H on each top Si atom; the site: 1; the atom's end groups at first: I; the atom that the radical attacks: the reacting one; the kind of bond: one to the solid; the earlier steps' gas: HI)", "what_changes": "the number of earlier steps on that atom, and where an atom has unlike bonds the one that breaks", "here": "1, (*Si)(*SiH)SiI₂, bond to *SiH (a chain bond)"}, {"series": "A radical breaks one of a surface atom's bonds (the etchant: X; the surface: Si(110), with one H on each top Si atom; the site: 1; the bond: to *SiH (a chain bond); the atom's end groups: X₂; the atom's bonds to the solid: 2; the atom that the radical attacks: the reacting one; the earlier steps: 1 × HX)", "what_changes": "the halogen X", "here": "I"}], "method": {"slab": "The slab was cut from the bulk crystal, with 5 atomic layers and an H-capped back. The lowest layer and its H are held. For this record DFT relaxed all but the 24 held atoms of the slab's 86 (Si₆₀H₂₄I₂), in a periodic cell of 11.53 by 10.87 Å at 90° (1.25 nm²) that is 25 Å high.", "dft": "Plane-wave PAW DFT, with a cutoff of 510 eV (around which the plane waves fade out), a 2×2 mesh of k-points shifted from Γ by 0.5 and 0.5 of a step, Gaussian smearing of 0.01 eV and a dipole correction. Each gas is one molecule in a box, at the same cutoff. Structures were converged on r²SCAN+rVV10's own forces, to 0.03 eV/Å unless a doubt says otherwise, by our optimiser, in which a learned potential only chooses the next point. Each energy is then a single point with a search for lower electronic states, magnetic ones included. The values in HSE06-D3(BJ), rev-vdW-DF2 and RPBE are such single points on r²SCAN+rVV10's structures, and not those methods' own minima or saddles. RPBE has no dispersion term, so can put a state that dispersion binds, as it does a large adsorbed molecule, far too high.", "search": "Paths were searched with the potential PET-MAD (PET-MAD-S 1.6, learned from r²SCAN without spin), with D3(BJ) added. From 1 choice of reacting atoms it relaxed 80 poses with the bonds half made, tried to climb from 1 of them to saddles, and drove the bonds from 26 other starts, and found 0 paths. A path, or another reaction altogether, may exist. Beside those counts, a second search from 21 new starts, with another learned potential, offered DFT no further path. Paths that begin after some other reaction were refused. That was so for 26 of the first search's tries, so another reaction may come first. Products with no other broken bond were also sought from every side of the bond. A further try sought open lines along which to lead the etchant to the bond, but none looked promising in PET-MAD, so DFT followed none.", "zero_point_terms": "They are harmonic, from the vibrations of 10 atoms at and around the reacting bonds, with all the others held.", "warnings": "The optimiser's points go through the program's interface for dynamics, which can warn of a trajectory's energy whenever the search jumps to an unrelated structure. A real change of electronic state at a given structure shows against its single point, and is then listed as a doubt."}, "known_errors": ["For five abstractions of H from silanes and germane by H or Br atoms in the gas, whose measured activation energies are 0.03 to 0.22 eV, r²SCAN+rVV10 and HSE06-D3(BJ) gave no barrier, and CCSD(T) on r²SCAN+rVV10's paths was 67% too low, so all missed our mark. The highest step of one atom's removal didn't predict the measured activation energies of eight whole etches of Si and SiO₂, and missed our mark. Three of those, all by halogens or their atoms, had a stage for which no path to a stable product was found, and the other five were off by 0.8 eV on average (about 80%).", "In a random 44 steps with a whole barrier, a harder search from another seed moved that by a mean 0.04 eV (3%), and lowered no highest saddle by over 0.05 eV, but in two it found only a barrier 0.3 or 0.5 eV (5 or 48%) higher. Of eight with a partial or stray path, it lowered one by 1.05 eV (75% of those barriers' mean). Of 11 with no barrier, it gave a saddle in one. ", "Energies are electronic ones, extrapolated to no smearing, with no zero-point, thermal or entropy terms and no spin–orbit coupling. They hold for this slab and coverage, and the slab's size wasn't varied for this case.", "A surface that earlier steps prepared may not be in its lowest form. ", "So the lack of a path doesn't show that this step is hard.", "An earlier step can leave the site far uphill, by up to 4 eV on diamond and SiC and about 1 eV on H-ended (110) faces of Si and Ge. The next step can relieve that strain, which may then be half or more of its reaction energy."], "doubts": ["Semilocal DFT spreads an unpaired electron too widely, which usually lowers a radical's barriers, and can remove them.", "Spin–orbit coupling is left out. It lowers a free halogen atom more than a bound one, so energies from the gas are too low, slightly for Cl and most for I.", "Some of these results are doubtful; see the notes after them."], "reacting_bonds": {"mechanism_searched": "The radical binds to the reacting Si atom, and the bond parts. An attack on the bond's other atom is another step.", "where_the_product's_search_began": "directly", "bonds_to_form": ["Si49–I87"], "bonds_to_break": ["Si49–Si56"]}, "outcome": "No path for this step was found, so the barrier is unknown. The search ended thus: “The search with the potential found no path.” The product is the lowest that a separate search with the potential found, relaxed by DFT.", "values": [{"quantity": "barrier", "definition": "No path was found.", "eV": null}, {"quantity": "reaction energy, with further reactions", "definition": "The energy of the surface after the step less that of the reactants apart. It's negative where the step releases energy. It isn't that of the equation as written, since other bonds have changed too (in the surface after the step, Si46–Si49 parted).", "eV": {"r²SCAN+rVV10": -1.74, "HSE06-D3(BJ)": -1.5, "rev-vdW-DF2": -1.75, "RPBE": -1.96}, "agreement": "The slab's 3 methods with dispersion agree on the sign, and span 0.25 eV, or 14% of r²SCAN+rVV10's value. RPBE, without dispersion, has the same sign as r²SCAN+rVV10.", "zero_point_term_to_add_eV": {"r²SCAN+rVV10": -0.01}}], "states": {"about": "All of these are r²SCAN+rVV10's, unless a key names another method. An atom's number is its place in the cell, and a bonded neighbour is any atom within about 1.3 times the sum of the covalent radii, which at a saddle can be a mere contact. Energies count from the surface before the step, with any arriving gas far away. Stiff vibrations are the harmonic ones above 1300 cm⁻¹, of the atoms around the reacting bonds alone. Bader's charges are left out where their basins were doubtful, and on a slab with covalent bonds between like atoms, where their signs can mislead. Löwdin's are on another scale, and are too positive by the electrons that their orbitals miss, as their mean shows. Atoms' moments are Hirshfeld's. A slab's gap and edges are those of the whole thin slab at its k-points, surface states and underside included, so they aren't the material's own. Those points omit Γ, so they can overstate even the slab's gap, and serve only to compare states. The dipole is the whole cell's, and is positive where its positive end is on top.", "in_order": [{"state": "the surface before the step", "is": "a minimum", "lengths_Å": {"Si49–Si56": 2.37}, "stiff_vibrations_per_cm": [2168, 2224], "bonded_neighbours_Å": {"Si49": "Si56 2.37, Si46 2.55, I85 2.53, I84 2.60", "Si56": "H79 1.49, Si53 2.36, Si49 2.37, Si38 2.39"}, "loewdin_charges_e": {"Si49": 0.29, "Si56": 0.14, "mean of all atoms": 0.04}, "gap_eV": {"r²SCAN+rVV10": 1.75, "HSE06-D3(BJ)": 2.2}, "band_edges_from_the_vacuum_eV": {"r²SCAN+rVV10": {"highest_filled": -5.56, "lowest_empty": -3.81}, "HSE06-D3(BJ)": {"highest_filled": -5.82, "lowest_empty": -3.62}}, "dipole_e_Å": -0.22}, {"state": "the arriving gas", "is": "an atom of I", "bonded_neighbours_Å": {"I87": "none"}, "loewdin_charges_e": {"I87": 0.01, "mean of all atoms": 0.01}, "moments_muB": {"molecule": 1.0, "I87": 1.0}}, {"state": "the surface after the step", "is": "a minimum", "energy_eV": -1.74, "lengths_Å": {"Si49–I87": 2.46, "Si49–Si56": 3.72}, "stiff_vibrations_per_cm": [2098, 2182], "bonded_neighbours_Å": {"Si49": "I84 2.46, I85 2.46, I87 2.46", "Si56": "H79 1.49, Si53 2.36, Si38 2.41, Si46 2.52", "I87": "Si49 2.46"}, "loewdin_charges_e": {"Si49": 0.34, "Si56": 0.15, "I87": -0.05, "mean of all atoms": 0.04}, "moments_muB": {"cell": 1.0, "Si49": 0.46, "I85": 0.16, "I84": 0.14, "I87": 0.13}, "gap_eV": {"r²SCAN+rVV10": 1.12, "HSE06-D3(BJ)": 1.39}, "band_edges_from_the_vacuum_eV": {"r²SCAN+rVV10": {"highest_filled": -5.46, "lowest_empty": -4.34}, "HSE06-D3(BJ)": {"highest_filled": -5.7, "lowest_empty": -4.31}}, "dipole_e_Å": -0.09, "other_bonds_since_the_reactants": "Si46–Si56 formed, and Si46–Si49 parted"}]}, "structures": {"about": "Positions in Å of the reacting groups and the atoms that hold them, with the vacuum along +z. The minima and saddles are r²SCAN+rVV10's. The slab is periodic in its plane, so two bonded atoms may be printed a cell apart.", "the surface before the step": "Si38 3.88 6.73 13.02; Si46 5.70 2.67 13.27; Si49 5.27 3.73 15.54; Si53 1.77 4.14 14.80; Si56 3.72 5.44 15.02; H79 3.58 6.37 16.18; I84 3.75 2.73 17.40; I85 7.08 3.80 17.31", "the surface after the step": "Si38 3.97 6.66 12.96; Si46 5.51 2.95 13.05; Si49 3.95 3.41 17.83; Si53 2.11 3.96 14.76; Si56 4.31 4.73 14.37; H79 4.93 5.12 15.66; I84 2.69 1.72 19.08; I85 6.36 3.23 18.30; I87 3.10 5.66 18.38"}, "notes_on_the_results": {"doubts": ["By the surface after the step, Si46–Si49 parted too. The equation doesn't show that, and the energies include it."]}, "run_times": ["r²SCAN+rVV10 relaxation, with the learned potential PET-MAD choosing the steps, 7 runs (84 to 87 atoms): 41 to 1,226 s each on 16 vCPUs (AMD EPYC, Intel Xeon).", "r²SCAN+rVV10 single point, with a search for lower electronic states, 11 runs (84 to 87 atoms): 55 to 316 s each on 16 vCPUs (AMD EPYC, AMD EPYC 9755, Intel Xeon).", "search for the lowest product with the learned potential PET-MAD and D3(BJ), 2 runs (86 to 87 atoms): 234 to 365 s each on 16 vCPUs (AMD EPYC).", "r²SCAN+rVV10 relaxation of a molecule in the DFT code, with the learned potential PET-MAD choosing the steps, 2 runs (1 to 2 atoms): 13 to 49 s each on 8 vCPUs (AMD EPYC).", "r²SCAN+rVV10 single point of a molecule in the DFT code, with a search for lower electronic states, 2 runs (1 to 2 atoms): 13 to 74 s each on 8 vCPUs (AMD EPYC).", "relaxations with the learned potential PET-MAD and D3(BJ) (86 atoms): 78 s on 8 vCPUs (Intel Xeon).", "search for the step's paths with the learned potential PET-MAD and D3(BJ), 2 runs (87 atoms): 518 to 4,269 s each on 16 vCPUs (AMD EPYC, Intel Xeon).", "starts for a second search with the learned potential PET-MAD and D3(BJ), 2 runs (87 atoms): 118 to 213 s each on 8 vCPUs (AMD EPYC, Intel Xeon).", "searches for saddles and their ends with a learned potential, and not DFT, 2 runs (87 atoms): 35 to 154 s each on one shared H100.", "rev-vdW-DF2 single point of a molecule in the DFT code, with a search for lower electronic states (1 atoms): 57 s on 8 vCPUs (AMD EPYC).", "RPBE single point of a molecule in the DFT code, with a search for lower electronic states (1 atoms): 26 s on 8 vCPUs (AMD EPYC).", "HSE06-D3(BJ) single point of a molecule in the DFT code, with a search for lower electronic states (1 atoms): 38 s on 8 vCPUs (AMD EPYC).", "rev-vdW-DF2 single point, with a search for lower electronic states, 2 runs (86 to 87 atoms): 201 to 305 s each on 16 vCPUs (Intel Xeon).", "RPBE single point, with a search for lower electronic states, 2 runs (86 to 87 atoms): 49 to 107 s each on 16 vCPUs (AMD EPYC 9755, Intel Xeon).", "HSE06-D3(BJ) single point, with a search for lower electronic states, 2 runs (86 to 87 atoms): 14 to 15 s each on one H100.", "r²SCAN+rVV10 force constants by finite differences in the DFT code, 6 runs (86 to 87 atoms): 438 to 1,587 s each on 16 vCPUs (AMD EPYC, AMD EPYC 9755, Intel Xeon).", "r²SCAN+rVV10 force constants by finite differences in the DFT code (1 atoms): 93 s on 8 vCPUs (AMD EPYC).", "r²SCAN+rVV10 search for saddles and their ends in the DFT code, with the learned potential PET-MAD choosing the steps (87 atoms): 4,799 s on 16 vCPUs (Intel Xeon).", "rev-vdW-DF2 single points on 3 structures in the DFT code, with a search for lower electronic states (87 atoms): 296 s on 16 vCPUs (Intel Xeon).", "RPBE single points on 3 structures in the DFT code, with a search for lower electronic states (87 atoms): 160 s on 16 vCPUs (AMD EPYC).", "HSE06-D3(BJ) single points on 3 structures in the DFT code, with a search for lower electronic states (87 atoms): 44 s on one H100.", "search for open lines to the bond with the learned potential PET-MAD and D3(BJ) (87 atoms): 119 s on 16 vCPUs (AMD EPYC).", "search for an intact product with the learned potential PET-MAD and D3(BJ) (87 atoms): 393 s on 16 vCPUs (AMD EPYC)."]}